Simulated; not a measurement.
{"formula": "C14H15BrN2O", "space_group": "P-1", "property": "refractive index and optical absorption", "method": {"name": "r²SCAN+rVV10 by independent particles, moved to HSE06's gap, without excitons, local fields, phonons or spin–orbit coupling", "program": "dft", "known_error": "In our tests on three crystals of molecules or rare-gas atoms the refractive index was 6 to 9% too high, partly because their relaxed cells are denser than the measured ones."}, "notes": ["Local fields, which are strong in a molecule or a molecular ion, would lower the index most along its bonds, and can halve the birefringence, though they hardly changed a carbonate's.", "The onsets rest on HSE06's gap, which is too narrow in such crystals, and leave out excitons, which lower a real edge and so take back much of that error, or reverse it. In our two tests, that gap lay 0.3 and 0.4 eV above the measured edge of absorption.", "Coordinates of k are in the reciprocal axes of the conventional cell.", "The remaining notes are on the crystal's structure and ground state.", "In a crystal of molecules, the gap in r²SCAN+rVV10 was typically 35 to 45% narrower than by G₀W₀ in our tests."], "values": {"refractive_index_at_long_wavelengths": 1.79, "electronic_permittivity": 3.21, "refractive_index_at_589_nm": 1.84, "refractive_index_at_589_nm_by_polarisation": {"at 33° from a": 1.61, "at 46° from c": 1.88, "at 38° from b": 2.02}, "birefringence_at_long_wavelengths": 0.345, "birefringence_at_589_nm": 0.403, "abbe_number": 20, "onset_of_direct_absorption_at_1_per_μm_eV": 4.19, "onset_above_band_gap_eV": 0.04, "onset_of_direct_absorption_at_10_per_μm_eV": 4.19, "direct_absorption_at_589_nm_per_μm": 0, "efficiency_of_an_ideal_solar_cell_0.5_μm_thick_by_direct_absorption_percent": 0.0}, "structure": {"cell": {"a": 7.057, "b": 9.321, "c": 10.123, "alpha": 97.9, "beta": 98.76, "gamma": 108.62}, "sites": [["C", "2i", -0.0056, 0.4912, 0.1713], ["C", "2i", 0.0229, 0.3508, 0.1692], ["C", "2i", 0.0259, 0.8544, 0.229], ["C", "2i", 0.0746, 0.6045, 0.2905], ["C", "2i", 0.0862, 0.7618, 0.3233], ["C", "2i", 0.1284, 0.3201, 0.2852], ["C", "2i", 0.1859, 0.5737, 0.4056], ["C", "2i", 0.2016, 0.8173, 0.4542], ["C", "2i", 0.2111, 0.4312, 0.4046], ["C", "2i", 0.2349, 0.1154, 0.9417], ["C", "2i", 0.341, 0.3239, 0.8186], ["C", "2i", 0.3767, 0.7243, 0.6414], ["C", "2i", 0.457, 0.2153, 1.0016], ["C", "2i", 0.4736, 0.7125, 0.1173], ["H", "2i", 0.0382, 0.7377, 0.9233], ["H", "2i", 0.0849, 0.4848, 0.9186], ["H", "2i", 0.1447, 0.2079, 0.2808], ["H", "2i", 0.1415, 0.0969, 0.0181], ["H", "2i", 0.221, 0.0017, 0.8857], ["H", "2i", 0.2928, 0.4068, 0.4935], ["H", "2i", 0.2819, 0.7305, 0.716], ["H", "2i", 0.3257, 0.3222, 0.7093], ["H", "2i", 0.3481, 0.4382, 0.8679], ["H", "2i", 0.3371, 0.6092, 0.0875], ["H", "2i", 0.4418, 0.7963, 0.1893], ["H", "2i", 0.4238, 0.6244, 0.6456], ["H", "2i", 0.4524, 0.8513, 0.9601], ["H", "2i", 0.5129, 0.8283, 0.6653], ["H", "2i", 0.464, 0.3047, 0.0866], ["O", "2i", 0.1506, 0.9763, 0.2145], ["N", "2i", 0.1674, 0.2023, 0.8455], ["N", "2i", 0.2613, 0.7064, 0.5052], ["Br", "2i", 0.2696, 0.0119, 0.5623]], "relaxed_in": "r²SCAN+rVV10", "starting_structure": "a measured one from the Crystallography Open Database"}, "ground_state": {"method": "r²SCAN+rVV10", "program": "dft", "energy_above_hull_meV_per_atom": 207, "magnetic_order": "none"}, "notes_on_the_results": {"notes": ["Every transition is moved up by 0.74 eV, which makes the least direct gap 4.19 eV, as in HSE06. The band gap in HSE06 is 4.15 eV, and without phonons nothing is absorbed between the two.", "The transition across r²SCAN+rVV10's least direct gap, at a point near k = (−0.24, 0.28, 0.49), is weak: its Kane energy 2|p|²/m is 0.88 eV, as a mean over polarisations. The first transition at that point whose mean Kane energy is 1 eV or more lies 0.44 eV higher. But absorption is strong just above that gap, so the transition across the least direct gap doesn't describe the edge.", "Some polarisation reaches 1 per μm at 4.19 eV, and at 4.87 eV all of them do, a spread of 0.68 eV. The first polarisation lies at 36° from c and the last at 38° from c, 73° apart.", "Up to 11 eV, the mean ε₂, smoothed by 0.1 eV, has 6 peaks, of which the lowest in energy and the most prominent are 2.6 at 4.3 eV, 3.3 at 5.1 eV, 2.5 at 6.0 eV and 1.8 at 7.2 eV.", "The remaining notes are on the crystal's structure and ground state.", "Its volume ends 6% smaller than in the measured structure from which it began. The calculation leaves out thermal and zero-point expansion."]}, "run_times": {"this_property": ["HSE06 single point with band energies (66 atoms, 12 k-points, bands at 7 k-points): 35 s on 32 vCPUs (Intel Xeon).", "r²SCAN+rVV10 single point with independent-particle optics (66 atoms, 36 k-points, 247 bands, k·p interpolation between the k-points): 73 s on 16 vCPUs (Intel Xeon).", "r²SCAN+rVV10 single point with independent-particle optics (66 atoms, 36 k-points, 1 k-point for the optics, 91 empty bands): 48 s on 16 vCPUs (Intel Xeon).", "Together these used 51 vCPU-minutes."]}}